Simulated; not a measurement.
{"formula": "Ba2In2O5", "space_group": "Ima2", "property": "elastic stiffness", "method": {"name": "r²SCAN, from the stresses under strains of about 1% with the atoms relaxed, at 0 K", "program": "dft", "known_error": "In our tests of r²SCAN on semiconductors and insulators without moments, the bulk modulus was typically 6% from the measured one (167 crystals), and the shear modulus 4%, mostly too high (57)."}, "notes": ["The constants are the independent ones, in Voigt's notation, with x along a and y in the plane of a and b.", "The first three moduli are a polycrystal's, as Hill's means of Reuss's and Voigt's bounds, and they give the sound speeds and the Debye temperature. The hydrostatic bulk modulus is a single crystal's, in the limit of zero pressure. The minimum conductivity is Cahill's estimate of what vibrations alone would carry in the same solid fully disordered, at high temperature, and isn't the crystal's.", "An elastically stable crystal can still have unstable vibrations.", "The remaining notes are on the crystal's structure and ground state.", "The gap of an oxide of Zn, Cd, In or tetravalent Sn in r²SCAN is often half the real one."], "caution": "The crystal's structure or ground state is in some doubt; see the notes after the results.", "values": {"bulk_modulus_GPa": 103, "shear_modulus_GPa": 42.0, "young_modulus_GPa": 111, "poisson_ratio": 0.32, "elastically_stable": true, "elastic_constants_GPa": {"C11": 156, "C12": 91.2, "C13": 77.3, "C22": 154, "C23": 59.6, "C33": 164, "C44": 40.9, "C55": 43.4, "C66": 47.2}, "density_g_per_cm3": 6.33, "hydrostatic_bulk_modulus_GPa": 103, "bulk_modulus_bounds_GPa": [103, 103], "shear_modulus_bounds_GPa": [41.3, 42.7], "universal_anisotropy_index": 0.17, "bulk_over_shear_modulus": 2.45, "young_moduli_along_x_y_z_GPa": [89.0, 99.2, 124], "linear_compressibilities_along_x_y_z_per_TPa": [2.54, 3.59, 3.6], "longitudinal_sound_speed_km_per_s": 5.01, "transverse_sound_speed_km_per_s": 2.58, "mean_sound_speed_km_per_s": 2.89, "debye_temperature_K": 334, "minimum_lattice_thermal_conductivity_W_per_m_K": 0.85}, "structure": {"cell": {"a": 16.709, "b": 6.135, "c": 5.983}, "sites": [["Ba", "8c", 0.1089, 0.0152, 0], ["In", "4a", 0, 0, 0.4952], ["In", "4b", 0.25, 0.5632, 0.0263], ["O", "4b", 0.25, 0.6332, 0.3686], ["O", "8c", 0.008, 0.7459, 0.2488], ["O", "8c", 0.1371, 0.0537, 0.4741]], "relaxed_in": "r²SCAN", "starting_structure": "a calculated one from the Materials Project"}, "ground_state": {"method": "r²SCAN", "program": "dft", "energy_above_hull_meV_per_atom": 1, "magnetic_order": "none"}, "notes_on_the_results": {"notes": ["The remaining notes are on the crystal's structure and ground state.", "Learned potentials relaxed some other structures of this formula and put them higher, and DFT didn't calculate them, so one may still be lower."]}, "run_times": {"this_property": ["r²SCAN relaxation in a fixed cell for the elastic constants, 2 runs (18 atoms, 64 k-points, 6 steps): 10 to 13 s each on one H100 GPU.", "r²SCAN relaxation in a fixed cell for the elastic constants, 3 runs (18 atoms, 64 k-points): from 32 s (1 step) to 3.8 min (5 steps) on 16 vCPUs (Intel Xeon), summing to 6.8 min.", "r²SCAN relaxation in a fixed cell for the elastic constants, 2 runs (18 atoms, 64 k-points): 2.2 min (6 steps) and 2.5 min (5 steps) on 4 vCPUs (Intel Xeon).", "Together these used 2.1 vCPU-hours and 23 s of an H100."]}}